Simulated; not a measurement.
{"formula": "K4ReO5", "space_group": "I4", "property": "orbital make-up of the electronic states", "method": {"name": "r²SCAN, with Löwdin's projections of the states", "program": "our DFT code", "known_error": "In our tests on 61 crystals, our DFT code and VASP agreed within 0.05 eV on a centre and 1 point on a share nine times in ten, but another choice of orbitals often changes a share by 10 to 60% of itself, and typically moves a centre by 0.1 eV, or by 0.3 for an early metal's d and 0.7 for a metal's p."}, "notes": ["Our DFT code projects the states on free atoms' orbitals, made orthogonal by Löwdin's method, and our own script averages over energy, so counts and shares are approximate.", "A shell's centre is the mean energy of the middle 80% of its filled states, over all its element's atoms, and its marks are the means around their 10% and 90% points. Its count includes its share of the bonds, so a formally empty shell has one too.", "What a shell has below the lowest energy that is counted, as in the 2s bands of N, O and F, is left out, so its count can be short.", "Energies are from the valence-band top, and states are counted down to −12 eV, or −17 for K 3p. A shell may have gaps between its marks, so its centre is a mean and needn't be a level. Weight in a distant band can pull a mark far out, and the centre too.", "The shares of the highest filled and the lowest empty state are means over any states that are degenerate with them. Those within 0.3 eV can differ, since a flatter band nearby can outweigh that state.", "The rest of the states lies in shells that aren't named, such as most elements' outer s, or in no orbital, as between the atoms. Most metals' empty p shells aren't projected on, so their neighbours' counts and shares take in part of that weight.", "These states are calculated without spin–orbit coupling, which would split Re 5d.", "The remaining notes are on the crystal's structure and ground state.", "The magnetic orders were compared without spin–orbit coupling, which is strong on Re, and can change which is lowest.", "r²SCAN can choose the wrong magnetic order, or give one to a crystal that really has none."], "caution": "The crystal's structure or ground state is in some doubt; see the notes after the results.", "values": {"filled_shells": {"K 3p": {"electrons_per_atom": 5.9, "centre_eV": -15.08, "lower_mark_eV": -15.4, "upper_mark_eV": -14.9}, "Re 5d": {"electrons_per_atom": 4.1, "centre_eV": -6.48, "lower_mark_eV": -7.5, "upper_mark_eV": -1.5}, "O 2p": {"electrons_per_atom": 5.0, "centre_eV": -4.65, "lower_mark_eV": -7.2, "upper_mark_eV": -2.8}}, "shares_within_0.3_eV_of_the_valence_band_top_percent": {"Re 5d": 52, "O 2p": 41, "the rest": 8}, "shares_within_0.3_eV_of_the_conduction_band_bottom_percent": {"Re 5d": 52, "O 2p": 36, "the rest": 12}, "shares_of_the_highest_filled_state_percent": {"Re 5d": 52, "O 2p": 43, "the rest": 5}, "shares_of_the_lowest_empty_state_percent": {"Re 5d": 50, "O 2p": 34, "the rest": 16}, "other_spins_edge_below_the_valence_band_top_eV": 2.27, "other_spins_edge_above_the_conduction_band_bottom_eV": 0.23, "top_and_bottom_have_opposite_spins": false}, "structure": {"cell": {"a": 7.892, "c": 5.659}, "sites": [["K", "8c", 0.0945, 0.3018, 0], ["Re", "2a", 0, 0, 0.4541], ["O", "2a", 0, 0, 0.1428], ["O", "8c", 0.0742, 0.2208, 0.5418]], "relaxed_in": "r²SCAN", "starting_structure": "a calculated one from the Alexandria database"}, "ground_state": {"method": "r²SCAN", "program": "our DFT code", "energy_above_hull_meV_per_atom": 50, "magnetic_order": "ferromagnetic"}, "notes_on_the_results": {"notes": ["The highest energy at which K 3p holds most of the states is −14.75 eV, and the next band begins 6.85 eV above that.", "The remaining notes are on the crystal's structure and ground state.", "Without a U, the gap in r²SCAN of a compound with moments on an open d shell can be several times too narrow."]}, "run_times": {"this_property": ["Our DFT code, r²SCAN single point with density of states (10 atoms, 7×7×7 k-mesh, 12×12×12 k-mesh for the density of states, spin-polarised): 93 s on 16 vCPUs (Intel Xeon)."]}}